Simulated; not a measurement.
{"formula": "CrSiS3", "space_group": "R-3", "property": "electric field gradients and quadrupole couplings", "method": {"name": "r²SCAN+rVV10", "program": "dft", "known_error": "In our tests on 74 crystals, none a known magnet or with a U, 83 quadrupole couplings lay typically 10% from the measured ones, but small ones can be far off, and in four salts with nearly degenerate d orbitals Fe's Mössbauer splittings were mostly 1.6 to 3 times too large."}, "notes": ["The gradients are for atoms at rest. Vzz is the tensor's principal value of largest size. A coupling is the size of eQVzz/h, for the isotope's tabulated quadrupole moment Q (Stone, IAEA, INDC(NDS)-0833, 2021).", "The gradients are those of the magnetic state, whose order, uneven filling of the orbitals or slight distortion can give a site a gradient or an asymmetry that the structure's symmetry forbids. Where it makes a site's atoms differ, the largest is given. An NQR line leaves out the hyperfine field of that order, which would split it.", "The remaining notes are on the crystal's structure and ground state.", "Without a U, the gap in r²SCAN+rVV10 of a compound with moments on an open d shell can be several times too narrow.", "r²SCAN+rVV10 can choose the wrong magnetic order, or give one to a crystal that really has none."], "structure": {"cell": {"a": 5.894, "c": 18.845}, "sites": [["Cr", "6c", 0, 0, 0.1663], ["Si", "6c", 0, 0, 0.4414], ["S", "18f", 0.0014, 0.356, 0.4179]], "relaxed_in": "r²SCAN+rVV10", "starting_structure": "a guess, made by putting other elements into another crystal's structure, and relaxing or resizing it with learned potentials"}, "values": {"sites": {"Cr": {"Vzz_1e21_V_per_m2": -1.16, "asymmetry": 0.0, "isotope": "53Cr", "quadrupole_coupling_size_MHz": 4.2, "highest_NQR_line_MHz": 2.1}, "Si": {"Vzz_1e21_V_per_m2": -3.92, "asymmetry": 0.0}, "S": {"Vzz_1e21_V_per_m2": 8.68, "asymmetry": 0.45, "Vzz_axis": "at 23° to its shortest bond (to Si)", "isotope": "33S", "quadrupole_coupling_size_MHz": 14.6, "highest_NQR_line_MHz": 7.53}}}, "ground_state": {"method": "r²SCAN+rVV10", "program": "dft", "energy_above_hull_meV_per_atom": 25, "magnetic_order": "antiferromagnetic"}, "notes_on_the_results": {"notes": ["By Löwdin's projections, S's p orbital along the axis of Vzz holds 1.35 electrons, and the two across it 1.62 each on average. These counts move charge from anions to cations, so they compare only between sites with like neighbours, and to about 0.03 electron. In our tests such counts followed large changes of a gradient, but not always those of about 10%."]}, "run_times": {"this_property": ["r²SCAN+rVV10 single point with electric field gradients (10 atoms, 200 k-points, spin-polarised): 19 s on 16 vCPUs (AMD EPYC).", "r²SCAN+rVV10 single point (10 atoms, 200 k-points, spin-polarised): 23 s on 16 vCPUs (AMD EPYC).", "Together these used 11 vCPU-minutes."]}}